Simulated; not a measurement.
{"material": "amorphous SiO₂/largely crystalline HfO₂ with an oxide layer of 75% Sn and 25% Mg", "family": "dipole layers between amorphous silica and largely crystalline hafnia", "design": {"dopant": "Sn", "codopant": "Mg", "share": 25}, "added_cations_1e14_per_cm2": {"Mg": 1.81, "Sn": 5.44}, "method": "Learned potentials made this structure. NEP89 quenched the two films, and PET-MAD relaxed them, and then, with every mass set to 25 u, melted the middle of the stack at 5000 K, held it at 3200 K for 4.5 ps, cooled it to 1400 K in 9 ps and then to 100 K, and relaxed it. r²SCAN at 500 eV (PAW, Γ point, dipole correction) then relaxed it for up to 12 steps, towards 0.12 eV/Å. Atoms tagged 0 stayed where the potentials put them, and those tagged 2 moved as one body. The undoped stacks' and crystalline oxides' values were calculated beforehand in the DFT code, with the same PAW files. A threshold shift is the vacuum step of a blank, which is the same stack with a layer of HfO₂, less this stack's.", "check_against_measurements": "This method missed its check: for six elements, differences between mean shifts were 0.32 V off, where 0.25 was allowed and predicting no change gives 0.44. That supports a large change's direction, and not its size. The other quantities are unchecked. No measured shift was compared for Sn.", "limits": "There is no silicon channel, gate metal or fixed charge, and the layer was put at the interface by hand. The potentials have no explicit long-range electrostatics. PET-MAD's energies favour large dipoles more than r²SCAN's do, so it probably exaggerates differences between layers. The slab's free faces can set its gap. The melt's height is fixed by an assumed volume for each oxide, which the added thickness mostly repeats.", "note": "This is one small glass. Its step scatters from glass to glass by 0.6 to 1.2 V, depending on the layer, so only the mean of many is a prediction. A state's shares are as the DFT code divides it among the atoms, and another division would give other shares.", "zero_of_the_shifts": "The blank only adds HfO₂ to HfO₂, which should shift nothing, yet its vacuum step lies 0.26 ± 0.05 V from that of the stack with no layer, for an unknown cause. So the zero of these shifts is unsure by about that much, and those from the blank were mostly more negative than the measured ones. This layer's mean shift is negative from the blank and positive from the stack with no layer, so the calculation doesn't show which way it moves a threshold.", "threshold_shift_of_all_cells_V": {"mean": -0.098, "standard_error": 0.077, "cells": 116, "mean_from_the_stack_with_no_layer": 0.179}, "r2SCAN": {"vacuum_step_hafnia_less_silica_eV": -2.294, "slab_gap_eV": 2.158, "highest_filled_state_shares": {"O": 0.95, "Si": 0.02, "Hf": 0.0, "Sn": 0.02, "Mg": 0.01}, "lowest_empty_state_shares": {"O": 0.58, "Si": 0.01, "Hf": 0.05, "Sn": 0.35, "Mg": 0.01}, "threshold_shift_V": 0.614, "largest_force_left_eV_per_angstrom": 0.113, "dopants": {"Mg": {"effective_coordination_number": 3.93, "oxygen_bond_angstrom": 2.027, "share_of_its_oxygens_on_Si": 0.56, "share_of_its_oxygens_on_Hf": 0.33}, "Sn": {"effective_coordination_number": 5.11, "oxygen_bond_angstrom": 2.048, "share_of_its_oxygens_on_Si": 0.33, "share_of_its_oxygens_on_Hf": 0.54}}, "Si_O_Si_bridges": 43, "oxygens_on_one_Si": 10, "O_O_bonds": 0}, "structure_from_the_learned_potentials": {"cell_angstrom": [10.5, 10.5, 29.0], "elements": "O O Si O O Si O Si Si O O O Si O O O O O O O O O O Si O O O O O Si Si O Si Si O O O O Si O O O O Si Si O Si Si Si O O Si Si O Si O O O Si O O O Si O Si O O Si O O O Si O O Hf O O O Hf O Hf O O O O O O Hf O O Hf O O O O O Hf O Hf O Hf O Hf O Hf Hf O Hf Hf Hf O Hf O O Hf O O Hf O Hf O Hf O O O O O O O O Hf Hf O Hf O O O O Hf O Hf O O O Sn O O O O O O Sn O Sn Mg Sn Sn O O O Mg O O O O Sn", "tags": "1011100100000111101111000110011001011110001000101000001011010010000110101212212112111221121111211222112222122221212121221122122111121112222112121111111111111111111111", "positions_angstrom": [[7.075, 6.522, 11.085], [4.267, 9.809, 8.737], [1.858, 2.706, 10.524], [0.246, 0.82, 16.489], [9.962, 3.061, 13.497], [1.011, 0.326, 6.69], [6.202, 9.382, 6.817], [1.427, 7.478, 13.81], [4.406, 6.244, 7.158], [1.91, 1.123, 5.588], [3.037, 5.492, 7.549], [6.726, 3.792, 5.129], [10.164, 8.204, 6.577], [1.23, 6.681, 9.843], [0.3, 2.889, 10.996], [5.209, 8.556, 12.383], [8.228, 2.548, 11.554], [7.624, 4.59, 7.547], [2.259, 9.116, 10.312], [0.894, 8.618, 14.803], [2.724, 3.04, 11.884], [2.43, 1.218, 10.032], [8.337, 10.475, 7.807], [10.288, 6.881, 9.118], [7.386, 8.302, 8.856], [2.023, 3.804, 9.33], [7.588, 9.062, 11.413], [5.408, 3.419, 7.411], [9.9, 5.67, 8.113], [4.179, 7.382, 12.752], [5.575, 4.767, 13.91], [10.489, 1.35, 7.395], [3.357, 1.663, 6.115], [1.959, 7.632, 10.929], [8.288, 2.269, 6.475], [1.013, 7.752, 12.253], [0.842, 3.783, 16.614], [8.04, 7.826, 19.814], [7.781, 7.837, 10.382], [9.252, 4.658, 5.625], [2.946, 2.609, 7.396], [0.332, 9.541, 5.964], [6.829, 4.523, 12.918], [2.288, 4.052, 7.724], [7.985, 3.82, 6.157], [8.599, 2.178, 9.111], [7.367, 2.34, 10.186], [4.647, 9.438, 7.196], [2.73, 10.276, 9.291], [0.233, 6.815, 5.942], [1.908, 10.267, 7.914], [6.268, 4.406, 8.4], [8.918, 1.454, 7.714], [4.84, 5.424, 5.793], [3.247, 2.637, 13.363], [10.433, 8.205, 8.191], [3.369, 6.962, 11.39], [6.59, 3.773, 9.829], [7.622, 9.087, 7.47], [9.291, 7.28, 10.29], [4.16, 0.255, 6.343], [5.475, 5.844, 8.367], [9.552, 3.362, 11.953], [4.175, 7.852, 6.949], [10.364, 5.351, 6.58], [8.543, 8.26, 6.418], [1.026, 4.237, 6.723], [7.759, 5.743, 12.354], [9.159, 4.982, 11.949], [4.233, 2.712, 5.199], [6.315, 1.18, 10.157], [5.255, 3.833, 5.814], [8.111, 0.923, 19.897], [6.66, 0.774, 23.811], [4.307, 4.412, 18.583], [6.663, 4.274, 23.821], [1.408, 0.772, 23.811], [0.328, 0.571, 20.182], [2.704, 9.514, 23.442], [5.805, 9.073, 15.122], [9.52, 7.689, 18.408], [9.43, 2.522, 22.052], [3.123, 6.053, 18.191], [6.205, 4.858, 15.452], [8.172, 4.22, 19.901], [9.101, 7.774, 23.863], [6.708, 6.02, 21.859], [7.007, 6.01, 19.718], [5.565, 4.285, 20.206], [6.704, 9.524, 21.854], [1.686, 6.034, 19.748], [3.077, 2.643, 18.05], [6.38, 0.302, 13.112], [5.57, 7.767, 20.233], [6.709, 2.53, 21.857], [8.862, 4.472, 15.873], [1.803, 2.523, 19.837], [1.456, 6.018, 21.859], [2.706, 2.518, 23.445], [6.66, 7.775, 23.812], [7.019, 9.639, 19.668], [0.348, 4.351, 20.168], [7.956, 9.52, 23.438], [4.176, 9.516, 22.052], [0.042, 0.772, 22.337], [7.957, 2.52, 23.441], [2.862, 7.742, 20.08], [7.957, 6.021, 23.444], [2.705, 6.016, 23.447], [0.042, 7.771, 22.338], [3.85, 7.768, 23.869], [4.222, 0.541, 18.312], [3.854, 4.266, 23.871], [8.45, 9.727, 18.057], [5.29, 7.768, 22.341], [3.691, 0.887, 16.302], [4.179, 6.018, 22.058], [6.972, 2.602, 19.686], [1.408, 7.768, 23.814], [0.045, 4.271, 22.342], [5.591, 6.068, 18.272], [1.643, 9.42, 19.695], [9.101, 0.768, 23.862], [9.428, 9.522, 22.046], [0.328, 6.051, 18.235], [3.849, 0.763, 23.865], [1.459, 2.528, 21.858], [5.838, 3.103, 17.953], [2.89, 4.267, 20.027], [0.3, 2.466, 18.563], [4.313, 7.742, 18.664], [5.296, 4.27, 22.345], [4.959, 6.161, 13.459], [9.709, 4.32, 18.383], [6.496, 1.58, 15.661], [4.181, 2.52, 22.058], [1.455, 9.519, 21.855], [9.104, 4.269, 23.865], [5.29, 0.768, 22.339], [0.31, 7.74, 20.197], [9.959, 9.413, 15.769], [1.412, 4.271, 23.82], [8.717, 9.628, 14.374], [9.429, 6.021, 22.055], [5.181, 0.432, 14.707], [3.72, 1.112, 13.497], [9.17, 7.683, 16.398], [0.395, 9.246, 18.093], [8.294, 5.899, 18.107], [7.842, 6.85, 13.626], [5.594, 9.475, 18.253], [9.657, 0.8, 18.462], [8.372, 2.581, 17.862], [1.913, 2.035, 16.374], [7.981, 6.282, 15.663], [0.194, 4.27, 14.823], [7.168, 3.24, 16.313], [0.899, 6.001, 14.276], [2.829, 0.742, 19.793], [5.555, 0.924, 19.985], [5.929, 10.275, 11.31], [2.048, 2.893, 14.505], [3.113, 9.366, 18.176], [4.482, 3.595, 13.827], [3.035, 7.69, 13.865], [7.078, 8.919, 13.495]]}, "structure_after_r2SCAN": {"cell_angstrom": [10.5, 10.5, 29.0], "elements": "O O Si O O Si O Si Si O O O Si O O O O O O O O O O Si O O O O O Si Si O Si Si O O O O Si O O O O Si Si O Si Si Si O O Si Si O Si O O O Si O O O Si O Si O O Si O O O Si O O Hf O O O Hf O Hf O O O O O O Hf O O Hf O O O O O Hf O Hf O Hf O Hf O Hf Hf O Hf Hf Hf O Hf O O Hf O O Hf O Hf O Hf O O O O O O O O Hf Hf O Hf O O O O Hf O Hf O O O Sn O O O O O O Sn O Sn Mg Sn Sn O O O Mg O O O O Sn", "tags": "1011100100000111101111000110011001011110001000101000001011010010000110101212212112111221121111211222112222122221212121221122122111121112222112121111111111111111111111", "positions_angstrom": [[7.095, 6.465, 11.002], [4.267, 9.809, 8.737], [1.859, 2.692, 10.475], [0.289, 0.903, 16.241], [9.933, 2.997, 13.46], [1.011, 0.326, 6.69], [6.202, 9.382, 6.817], [1.454, 7.537, 13.718], [4.406, 6.244, 7.158], [1.91, 1.123, 5.588], [3.037, 5.492, 7.549], [6.726, 3.792, 5.129], [10.164, 8.204, 6.577], [1.248, 6.658, 9.788], [0.314, 2.816, 10.996], [5.23, 8.461, 12.261], [8.204, 2.484, 11.538], [7.624, 4.59, 7.547], [2.292, 9.098, 10.291], [0.929, 8.732, 14.643], [2.785, 3.101, 11.764], [2.43, 1.206, 10.021], [8.337, 10.475, 7.807], [10.288, 6.881, 9.118], [7.386, 8.302, 8.856], [1.977, 3.806, 9.309], [7.596, 9.026, 11.351], [5.408, 3.419, 7.411], [9.9, 5.67, 8.113], [4.183, 7.322, 12.675], [5.589, 4.705, 13.798], [10.489, 1.35, 7.395], [3.357, 1.663, 6.115], [1.981, 7.608, 10.863], [8.288, 2.269, 6.475], [1.026, 7.755, 12.168], [0.879, 3.846, 16.411], [8.152, 7.884, 19.519], [7.798, 7.795, 10.343], [9.252, 4.658, 5.625], [2.946, 2.609, 7.396], [0.332, 9.541, 5.964], [6.825, 4.486, 12.793], [2.288, 4.052, 7.724], [7.985, 3.82, 6.157], [8.599, 2.178, 9.111], [7.346, 2.313, 10.156], [4.647, 9.438, 7.196], [2.731, 10.272, 9.279], [0.233, 6.815, 5.942], [1.908, 10.267, 7.914], [6.268, 4.406, 8.4], [8.918, 1.454, 7.714], [4.84, 5.424, 5.793], [3.28, 2.613, 13.213], [10.433, 8.205, 8.191], [3.361, 6.892, 11.331], [6.586, 3.758, 9.826], [7.622, 9.087, 7.47], [9.316, 7.267, 10.308], [4.16, 0.255, 6.343], [5.475, 5.844, 8.367], [9.539, 3.288, 11.904], [4.175, 7.852, 6.949], [10.364, 5.351, 6.58], [8.543, 8.26, 6.418], [1.026, 4.237, 6.723], [7.778, 5.702, 12.277], [9.184, 4.922, 11.909], [4.233, 2.712, 5.199], [6.303, 1.149, 10.065], [5.255, 3.833, 5.814], [8.228, 0.955, 19.648], [6.793, 0.831, 23.514], [4.42, 4.467, 18.289], [6.796, 4.33, 23.524], [1.542, 0.829, 23.515], [0.446, 0.619, 19.91], [2.838, 9.571, 23.146], [5.782, 9.076, 14.973], [9.64, 7.738, 18.141], [9.563, 2.578, 21.755], [3.222, 6.098, 17.897], [6.24, 4.787, 15.323], [8.284, 4.27, 19.588], [9.235, 7.83, 23.567], [6.841, 6.077, 21.563], [7.107, 6.062, 19.421], [5.687, 4.347, 19.914], [6.838, 9.58, 21.557], [1.803, 6.084, 19.449], [3.147, 2.741, 17.756], [6.336, 0.273, 12.928], [5.685, 7.817, 19.926], [6.842, 2.587, 21.561], [8.908, 4.463, 15.701], [1.914, 2.609, 19.553], [1.59, 6.075, 21.563], [2.84, 2.574, 23.148], [6.794, 7.832, 23.516], [7.117, 9.682, 19.371], [0.481, 4.405, 19.869], [8.089, 9.577, 23.141], [4.31, 9.573, 21.755], [0.176, 0.828, 22.041], [8.09, 2.576, 23.145], [2.983, 7.791, 19.783], [8.09, 6.077, 23.148], [2.839, 6.072, 23.15], [0.175, 7.827, 22.042], [3.983, 7.824, 23.573], [4.328, 0.591, 18.032], [3.988, 4.323, 23.575], [8.531, 9.805, 17.745], [5.424, 7.825, 22.045], [3.71, 0.936, 16.069], [4.312, 6.075, 21.762], [7.087, 2.64, 19.416], [1.542, 7.824, 23.518], [0.179, 4.328, 22.045], [5.699, 6.12, 17.972], [1.766, 9.479, 19.41], [9.234, 0.825, 23.566], [9.561, 9.579, 21.749], [0.416, 6.1, 17.954], [3.982, 0.819, 23.568], [1.592, 2.584, 21.561], [5.921, 3.1, 17.706], [3.025, 4.336, 19.752], [0.378, 2.506, 18.328], [4.411, 7.793, 18.355], [5.429, 4.327, 22.049], [4.9, 6.077, 13.408], [9.811, 4.361, 18.062], [6.535, 1.487, 15.517], [4.315, 2.577, 21.761], [1.588, 9.576, 21.559], [9.238, 4.326, 23.568], [5.424, 0.825, 22.043], [0.438, 7.79, 19.906], [9.949, 9.513, 15.55], [1.545, 4.327, 23.523], [8.7, 9.664, 14.158], [9.562, 6.078, 21.759], [5.163, 0.431, 14.508], [3.661, 1.064, 13.323], [9.255, 7.741, 16.156], [0.474, 9.333, 17.84], [8.376, 5.964, 17.801], [7.835, 6.807, 13.536], [5.69, 9.529, 17.969], [9.756, 0.84, 18.218], [8.459, 2.57, 17.604], [1.948, 2.094, 16.159], [8.026, 6.289, 15.583], [0.227, 4.318, 14.626], [7.24, 3.172, 16.067], [0.919, 6.073, 14.212], [2.934, 0.817, 19.486], [5.671, 0.965, 19.711], [5.907, 10.182, 11.13], [2.075, 2.942, 14.323], [3.208, 9.418, 17.889], [4.558, 3.475, 13.743], [3.065, 7.712, 13.789], [7.06, 8.9, 13.369]]}, "run_times": ["melt and quench of 2 cells with the learned potential PET-MAD, 64 runs (166 atoms): 2,126 to 6,181 s each on 4 vCPUs (AMD EPYC, Intel Xeon).", "r²SCAN relaxation, 127 runs (166 atoms): 137 to 1,280 s each on 16 vCPUs (AMD EPYC, Intel Xeon).", "HSE06 single point, 4 runs (166 atoms): 487 to 764 s each on 16 vCPUs (AMD EPYC, Intel Xeon)."]}